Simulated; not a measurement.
{"formula": "In2O3", "space_group": "Ia-3", "property": "the elastic constants, and the bulk, shear and Young's moduli", "method": {"name": "small strains, starting from the crystal as relaxed in vdW-DF2", "program": "VASP 6.6.1", "run_in": "vdW-DF2", "as_run": ["VASP strained the relaxed crystal, in vdW-DF2."], "in_general": "The cell is strained slightly along each independent direction, its atoms are relaxed, and the elastic constants are read from the stresses, in the ground state's own method and magnetic order. The moduli are Hill's means for a dense polycrystal at 0 K. They say how a perfect crystal gives at first, and nothing of when it yields or breaks. Our DFT code, VASP or ABINIT gives the forces and stresses, and our own scripts fit the constants to them. Outside our DFT code they also relax the atoms, and they correct VASP's stress for its cutoff."}, "notes": ["VASP strained the relaxed crystal, in vdW-DF2."], "values": {"bulk_modulus_in_GPa": 127, "shear_modulus_in_GPa": 53, "Young's_modulus_in_GPa": 140}, "structure": {"cell": {"a": 10.465}, "sites": [["In", "8a", 0, 0, 0], ["In", "24d", 0.282, 0, 0.25], ["O", "48e", 0.0959, 0.1397, 0.6321]], "relaxed_in": "vdW-DF2", "starting_structure": "a measured one from the Crystallography Open Database"}, "notes_on_the_results": {"notes": ["Elastic constants in GPa (atoms relaxed under strains of about 1%): C₁₁ = 200, C₁₂ = 90.1, C₄₄ = 51.6.", "A polycrystal, by Hill's mean: bulk modulus 127 GPa, shear modulus 53.0 GPa, Young's modulus 140 GPa, Poisson's ratio 0.32."]}, "run_times": {"this_calculation": ["The learned potential PET-OMat, finite-difference Hessian to precondition DFT's relaxation, 3 runs (40 atoms): 8 to 12 s each on 4 vCPUs (Intel Xeon), summing to 32 s.", "VASP, vdW-DF2 relaxation in a fixed cell for the elastic constants, 3 runs (40 atoms, 5×5×5 k-mesh): from 9.5 min (2 steps) to 48 min (4 steps) on 32 vCPUs, summing to 97 min.", "Together these used 52 vCPU-hours."]}}